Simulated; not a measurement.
{"formula": "Pb3(B3O7)(NO3)", "space_group": "Pnma", "property": "relaxed structure and ground state", "method": {"name": "r²SCAN+D3", "program": "dft", "in_general": "The crystal is relaxed with density functional theory in a plane-wave PAW code, using r²SCAN+D3, with spin. That is r²SCAN, a meta-GGA functional, with the D3(BJ) correction for dispersion forces. DFT starts from a learned potential's guess (PET-MAD or PET-OMat) where that lies near the starting structure, and from the starting structure too where the guess goes far. A few collinear magnetic orders are tried wherever a moment survives, and the relaxation keeps the starting symmetry unless such an order lowers it. All this is at 0 K, for perfectly ordered crystals, without zero-point energy, spin–orbit coupling or a Hubbard U. D3 adds an attraction between pairs of atoms, whose strength goes by their elements and their numbers of neighbours. It is used with Becke–Johnson damping and without its three-body term. D4 has one, but its pair terms differ too, since they depend on charges and have other fitted numbers. In the binding between layers, chains or molecules, that difference outweighed the triples in about half of 38 crystals that we compared. For some elements the pairs' strength can change abruptly with the number of neighbours, which put steps of up to 75 meV per atom in the energies of their measured crystals as we scaled the cells. Such steps turned up with Cr, Mn, Fe, Co, Ni, Ge, Mo, Tc, Ru, Pd, In, Sn, W, Re, Tl and Pb, though seldom with some of them.", "caveats": ["Spin–orbit coupling, which is left out, may narrow this gap. In our tests on 186 insulators with lead, pooled over methods from PBE and r²SCAN to hybrids and G₀W₀, it took 0.3 eV off the gap in the median, and up to 1.4."]}, "notes": ["The dispersion term of r²SCAN+D3 can change abruptly with an atom's number of neighbours. As we scaled measured crystals' cells, this put steps of up to 6 meV per atom in the energies of some with Pb. We didn't check this crystal or its elements' references for such a step. One could make its cell and energy wrong."], "values": {"volume_Å3_per_atom": 13.34, "density_g_per_cm3": 6.06, "formation_energy_eV_per_atom": -1.754, "band_gap_eV": 3.49, "least_direct_gap_eV": 3.52, "magnetic_order": "none"}, "structure": {"cell": {"a": 10.305, "b": 7.935, "c": 11.094}, "sites": [["Pb", "4c", 0.2237, 0.25, 0.0359], ["Pb", "8d", 0.0811, 0.5187, 0.768], ["B", "4c", 0.1575, 0.25, 0.3022], ["B", "8d", 0.1225, 0.0975, 0.4955], ["N", "4c", 0.3833, 0.25, 0.5879], ["O", "4c", 0.0505, 0.25, 0.2148], ["O", "4c", 0.1036, 0.25, 0.5549], ["O", "4c", 0.2805, 0.25, 0.236], ["O", "4c", 0.3657, 0.25, 0.6993], ["O", "8d", 0.1055, 0.6129, 0.0319], ["O", "8d", 0.1203, 0.5463, 0.5618], ["O", "8d", 0.1509, 0.0948, 0.3752]], "relaxed_in": "r²SCAN+D3", "starting_structure": "a measured one from the Crystallography Open Database", "before_relaxation": {"space_group": "Pnma", "cell": {"a": 10.348, "b": 7.891, "c": 11.212}, "sites": [["Pb", "4c", 0.2237, 0.25, 0.0362], ["Pb", "8d", 0.0867, 0.5191, 0.7647], ["B", "4c", 0.1539, 0.25, 0.3043], ["B", "8d", 0.1232, 0.0974, 0.4963], ["N", "4c", 0.3838, 0.25, 0.5942], ["O", "4c", 0.0437, 0.25, 0.2223], ["O", "4c", 0.1002, 0.25, 0.5538], ["O", "4c", 0.2734, 0.25, 0.2332], ["O", "4c", 0.3616, 0.25, 0.7012], ["O", "8d", 0.1024, 0.6151, 0.0377], ["O", "8d", 0.1209, 0.5484, 0.561], ["O", "8d", 0.1527, 0.0952, 0.3767]]}}, "measured": ["Measured at an unlisted temperature: a = 10.348 Å, b = 7.891 Å and c = 11.212 Å (Song et al., Inorganic Chemistry, 2013; COD 4335616). The relaxed volume is 0.9% smaller. In the measured cell, the relaxed fractional coordinates put every atom within 0.11 Å of its measured place."], "notes_on_the_results": {"notes": ["Relaxed Pb₃(B₃O₇)(NO₃): space group Pnma, 68 atoms in the primitive cell, 13.34 Å³ per atom, 6.06 g/cm³", "Neighbours: Pb1 has 4 O (3 at 2.30 and 1 at 2.67 Å) [PbO₄, all to one side, with angles of 57, 73, 89 and 112°; 2 more O at 3.13 Å]. Pb2 has 4 O (3 at 2.29 to 2.35 and 1 at 2.93 Å) [PbO₄, all to one side, with angles of 53 to 105°; 4 more O at 3.03 to 3.12 Å]. B1 has 4 O (1 at 1.46, 1 at 1.47 and 2 at 1.48 Å). B2 has 3 O (1 at 1.36, 1 at 1.37 and 1 at 1.39 Å). N has 3 O (1 at 1.25 and 2 at 1.26 Å). O1 has 1 B at 1.47 Å and 3 Pb (2 at 2.29 and 1 at 2.67 Å). O2 has 2 B at 1.39 Å (121° apart). O3 has 1 B at 1.46 Å and 3 Pb (1 at 2.30 and 2 at 2.35 Å). O4 and O5 have 1 N at 1.25 to 1.26 Å. O6 has 1 B at 1.36 Å and 2 Pb at 2.30 and 2.33 Å. O7 has 2 B at 1.37 and 1.48 Å (122° apart) and 1 Pb at 2.93 Å. The shortest Pb–B distance is 3.03 Å and Pb–Pb 3.67 Å.", "Formation energy: −1.754 eV per atom, from fcc Pb (space group Fm-3m), α-rhombohedral B (space group R-3m), N₂ molecules and O₂ molecules.", "Magnetism: no moments survive from a start with parallel spins.", "Band gap (r²SCAN+D3): 3.49 eV, indirect, from Γ to the zone-boundary point k = (0.5, 0, 0.5). The least direct gap is 3.52 eV, at Γ. Spin–orbit coupling, which is left out, may narrow this gap. In our tests on 186 insulators with lead, pooled over methods from PBE and r²SCAN to hybrids and G₀W₀, it took 0.3 eV off the gap in the median, and up to 1.4. Here k is in the reciprocal axes of the conventional cell."]}, "run_times": {"this_calculation": ["The learned potential PET-MAD, first guess at the structure, which DFT may not use (68 atoms): 22 s on 4 vCPUs (Intel Xeon).", "r²SCAN+D3 single point (68 atoms, 12 k-points, spin-polarised): 18 s on 16 vCPUs (AMD EPYC).", "r²SCAN+D3 relaxation, 2 runs (68 atoms): 32 s (54 k-points, 2 steps) and 58 s (12 k-points, 10 steps) on 16 vCPUs (Intel Xeon).", "r²SCAN+D3 single point with band energies, 2 runs (68 atoms, 12 k-points): 18 s (bands at 18 k-points) and 30 s (bands at 48 k-points) on 16 vCPUs (AMD EPYC).", "s-dftd3, D3 dispersion energies at several volumes (68 atoms): 1 s on 4 vCPUs (Intel Xeon).", "Together these used 43 vCPU-minutes."]}}